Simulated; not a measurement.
{"formula": "MnInBr2F", "space_group": "P4/mmm", "property": "effective masses", "method": {"name": "r²SCAN+U+rVV10 without spin–orbit coupling or phonons, as the bare bands' conductivity masses, averaged over each edge's carriers at 300 K", "program": "The DFT code and BoltzTraP2 26.3.1", "known_error": "We have no test on magnets, whose masses depend strongly on the functional and the U."}, "notes": ["A carrier's mass is the harmonic mean over directions.", "The distance to the next band is the least at one k-point, among the states within 0.1 eV of the edge.", "Spin–orbit coupling on its heavy atoms can change the masses markedly.", "The moments are held in their order, which a real crystal may have lost at 300 K. Another order, even of nearly the same energy, can halve or double a heavy mass.", "These masses can depend strongly on the U, and with the same U two codes differed by a quarter in one of our tests. Real carriers in such a crystal may hop as small polarons, which are left out.", "The remaining notes are on the crystal's structure and ground state.", "In our tests on five chlorides and bromides, the gap in r²SCAN with a U was up to 1.5 eV too narrow. We have tested no fluoride, whose gap may be several eV too narrow.", "r²SCAN+U+rVV10 can choose the wrong magnetic order, or give one to a crystal that really has none."], "values": {"electron_mass_mₑ": 0.24, "electron_masses_by_direction_mₑ": {"in the ab plane": 0.32, "along c": 0.16}, "electron_density_of_states_mass_mₑ": 0.24, "effective_density_of_conduction_states_at_300_K_per_cm3": 3e+18, "distance_to_the_next_conduction_band_of_its_spin_eV": 1.3, "hole_mass_mₑ": 0.38, "hole_masses_by_direction_mₑ": {"in the ab plane": 0.36, "along c": 0.43}, "hole_density_of_states_mass_mₑ": 0.37, "effective_density_of_valence_states_at_300_K_per_cm3": 5.6e+18, "distance_to_the_next_valence_band_of_its_spin_eV": 0.33}, "structure": {"cell": {"a": 5.467, "c": 4.006}, "sites": [["Mn", "1a", 0, 0, 0], ["In", "1d", 0.5, 0.5, 0.5], ["Br", "2f", 0, 0.5, 0], ["F", "1b", 0, 0, 0.5]], "relaxed_in": "r²SCAN+U+rVV10 (U = 1.7 eV on Mn)", "starting_structure": "a calculated one from the Alexandria database"}, "ground_state": {"method": "r²SCAN+U+rVV10", "program": "dft", "energy_above_hull_meV_per_atom": 41, "magnetic_order": "antiferromagnetic"}, "notes_on_the_results": {"notes": ["The magnetic cell is twice as large as the crystal's primitive cell. That folds the bands, so the next band can be the same one, brought from another wavevector."]}, "run_times": {"this_property": ["r²SCAN+U+rVV10 single point with band energies, 6 runs (10 atoms, 192 k-points, spin-polarised): from 6 s (bands at 49 k-points) to 35 s (bands at 320 k-points) on 16 vCPUs, summing to 1.8 min.", "BoltzTraP2, band interpolation and Boltzmann transport (10 atoms, 6 bands, 188 irreducible k-points): 9 s on 4 vCPUs (AMD EPYC).", "Together these used 30 vCPU-minutes."]}}